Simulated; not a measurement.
{"formula": "BaPdF6", "space_group": "R-3m", "property": "large polarons", "method": {"name": "r²SCAN, by Fröhlich's model and Feynman's solution of it, from the band masses, the Born charges and the vibrations at Γ", "program": "dft", "known_error": "In our tests on six simple semiconductors and halides, the electrons' coupling lay within 20% of the value that follows from measurements in five (listed by Devreese, arXiv:cond-mat/0004497) and was half of it in CuCl (whose measured phonon we took from memory), and holes, edges of d or f bands and compounds of Pb, Bi or Po weren't tested."}, "notes": ["Masses are in electron masses, at the polar phonons' energy from each band edge, and α is the Fröhlich coupling. The model leaves out short-range forces, which can trap a carrier whatever its α.", "Here k is in the reciprocal vectors of the cell that is given.", "The remaining notes are on the crystal's structure and ground state.", "In our tests on compounds of Rh, Ir, Pd, Pt or Au with oxygen or a halogen, the gap in r²SCAN was typically 30 to 50% narrower than HSE06's, which may itself be too wide."], "caution": "Some of these results are doubtful; see the notes after them.", "values": {"electron_frohlich_coupling": null, "electron_polaron_binding_meV": null, "electron_polaron_mass_m_e": null, "hole_frohlich_coupling": null, "hole_polaron_binding_meV": null, "hole_polaron_mass_m_e": null, "mean_longitudinal_polar_phonon_meV": null}, "structure": {"cell": {"a": 7.476, "c": 7.179}, "sites": [["Ba", "3a", 0, 0, 0], ["Pd", "3b", 0, 0, 0.5], ["F", "18h", 0.1167, 0.8833, 0.664]], "relaxed_in": "r²SCAN", "starting_structure": "a calculated one from the Open Quantum Materials Database"}, "ground_state": {"method": "r²SCAN", "program": "dft", "energy_above_hull_meV_per_atom": 0, "magnetic_order": "none"}, "notes_on_the_results": {"notes": ["A vibration at Γ is imaginary, at 50i cm⁻¹, so the crystal would distort. That vibration's kinetic energy is 100% F.", "ε∞ is 2.83. What follows is for the undistorted crystal, and leaves out any vibration that stays imaginary with the long wave's own field. By the others, 1/ε∞ − 1/ε₀, as a mean over directions, is 0.223. The longitudinal polar modes that screen most lie between 18 and 79 meV. One mean stands for them only roughly. Of all this, only ε∞ counts as a value.", "Electrons, at Γ: the conductivity mass is 2.2, and α uses ⟨√m⟩² = 2.5, over 2 bands. Summed over the polar modes, α is 8.17, and with a mean phonon of 29 meV the length √(ħ/2mω) is 7.2 Å. The polaron is bound by 291 meV, and its mass is 96. The bands' mixing, which is left out, would make the polaron heavier. By direction and band, the masses run from about 1.0 to 14 or more, so one mass stands for them only roughly. The polaron's binding and mass are unsure, since so strongly coupled a carrier may well trap itself and hop, which a large polaron's model doesn't describe. Another valley at a point near k = (0.4, 0.6, 0.16), 0.06 eV further from the gap, is left out. None of these numbers for the electrons counts as a value, since the crystal would distort.", "Holes, at the zone-boundary point k = (0.5, 0.5, 0): the conductivity mass is 4.8, and α uses ⟨√m⟩² = 5.2. Summed over the polar modes, α is 11.43, and with a mean phonon of 30 meV the length √(ħ/2mω) is 5.0 Å. The polaron is bound by 496 meV, and its mass is 2000. With the band's anisotropy, the coupling is taken to add to the polaron's mass as α = 13.00 would in a round band. By direction and band, the masses run from about 3.5 to 12 or more, so one mass stands for them only roughly. The polaron's binding and mass are unsure, since so strongly coupled a carrier may well trap itself and hop, which a large polaron's model doesn't describe. None of these numbers for the holes counts as a value, since the crystal would distort."]}, "run_times": {"this_property": ["r²SCAN DFPT Γ-point phonons, permittivity and Born charges with their ground state (8 atoms, 175 k-points, further k-points of its own for the field's response): 20 s on 16 vCPUs (AMD EPYC).", "r²SCAN single point with band energies, 8 runs (8 atoms, 100 k-points): from 4 s (bands at 22 k-points) to 15 s (bands at 105 k-points) on 4 vCPUs (AMD EPYC), summing to 62 s.", "Together these used 9.5 vCPU-minutes."]}}